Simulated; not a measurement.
{"formula": "Ni4PdZn5", "space_group": "P4/mmm", "property": "relaxed structure and formation energy", "method": {"name": "r²SCAN", "program": "dft", "known_error": "On alloys and other crystals with few anions or none in our tests, it missed measured formation enthalpies by 0.05 eV per atom and volumes by 1.5% on average. Its competing phases and elements may have used any of our builds. Put on one zero, their energies agreed within 0.13 meV per atom in nine of ten, but about one magnetic run in fifty ended in another state."}, "notes": ["A learned potential took the relaxation's first steps, and DFT finished it. No distortion of lower symmetry was looked for, except any that an order of spins or orbitals brings, so the crystal may be unstable against one.", "The hull is built from a list of measured and predicted phases of these elements, in the same method. Most of those were relaxed by a learned potential and then loosely by DFT, which in a few left the potential's cell as it was.", "In our tests the cohesive energies of 22 transition metals missed by 0.4 eV per atom on average, and a compound carries its elements' errors in proportion.", "The states at the Fermi level are averaged over about 0.1 eV.", "A label such as Ni1 counts that element's sites, in the structure's order.", "The formation energy is relative to ferromagnetic fcc Ni, fcc Pd (ferromagnetic in r²SCAN, unlike the real metal; the moments lower that metal by about 10 meV per Pd atom) and hcp Zn.", "Our list of phases has no other structure of this formula, so none was compared."], "caution": "Some of these results are doubtful; see the notes after them.", "values": {"formation_energy_eV_per_atom": -0.304, "energy_above_hull_meV_per_atom": 18, "cohesive_energy_eV_per_atom": 3.31, "band_gap_eV": 0.0, "states_at_fermi_level_per_eV_per_atom": 0.43, "unenhanced_sommerfeld_coefficient_mJ_per_K2_per_mol_of_atoms": 1.01, "density_g_per_cm3": 9.22, "volume_Å3_per_atom": 12.04, "magnetic_order": "none", "dimensions_of_bonding": 3, "is_polar": false, "nearest_neighbours_Å": {"Ni–Zn": 2.47, "Pd–Zn": 2.61}, "neighbours": {"Ni1": "8 Zn (4 at 2.47 and 4 at 2.48 Å), 5 Ni (1 at 2.71 and 4 at 2.93 Å) and 1 Pd at 2.93 Å", "Ni2": "8 Zn (4 at 2.47 and 4 at 2.48 Å) and 2 Ni at 2.71 Å", "Pd": "8 Zn at 2.61 Å, 4 Pd at 2.93 Å and 2 Ni at 2.93 Å", "Zn1": "8 Ni at 2.48 Å and 2 Zn at 2.71 Å", "Zn2": "4 Ni at 2.47 Å, 4 Pd at 2.61 Å and 5 Zn (1 at 2.70 and 4 at 2.93 Å)", "Zn3": "8 Ni (4 at 2.47 and 4 at 2.48 Å) and 2 Zn at 2.70 and 2.71 Å"}, "lowest_mixture_of_other_formulas": [{"formula": "NiZn", "space_group": "P4/mmm", "share_of_atoms": 0.8, "formation_energy_eV_per_atom": -0.254, "structure_is_from": "the Materials Project"}, {"formula": "PdZn", "space_group": "P4/mmm", "share_of_atoms": 0.2, "formation_energy_eV_per_atom": -0.596, "structure_is_from": "the Materials Project"}], "energy_above_that_mixture_meV_per_atom": 18}, "structure": {"cell": {"a": 2.933, "c": 13.993}, "sites": [["Ni", "2g", 0, 0, 0.2097], ["Ni", "2g", 0, 0, 0.4031], ["Pd", "1a", 0, 0, 0], ["Zn", "1d", 0.5, 0.5, 0.5], ["Zn", "2h", 0.5, 0.5, 0.1133], ["Zn", "2h", 0.5, 0.5, 0.3066]], "relaxed_in": "r²SCAN", "before_relaxation": {"source": "a calculated one from the Alexandria database", "space_group": "P4/mmm", "cell": {"a": 2.964, "c": 14.33}, "sites": [["Ni", "2g", 0, 0, 0.2093], ["Ni", "2g", 0, 0, 0.403], ["Pd", "1a", 0, 0, 0], ["Zn", "1d", 0.5, 0.5, 0.5], ["Zn", "2h", 0.5, 0.5, 0.1127], ["Zn", "2h", 0.5, 0.5, 0.3062]]}}, "notes_on_the_results": {"notes": ["In a separate calculation of its elastic constants at 0 K, a strain lowered the structure's energy, so it came out mechanically unstable. These values are for it undistorted.", "The relaxed crystal is itself among the listed phases, one from Alexandria.", "No lower state came from starting with parallel or opposed spins. The first, coarse run had moments, which died in the relaxation."]}, "run_times": {"relaxation_and_ground_state": ["The learned potential PET-OMat, first guess at the structure, which DFT may not use (10 atoms): 11 s on 4 vCPUs (AMD EPYC).", "r²SCAN single point, 11 runs: from 11 s (10 atoms, 72 k-points, spin-polarised) to 37 s (20 atoms, 144 k-points, spin-polarised, light settings) on 4 vCPUs (AMD EPYC), summing to 4.1 min.", "r²SCAN relaxation, 2 runs (10 atoms, 324 k-points, spin-polarised, 6 steps): 15 to 16 s each on 16 vCPUs (AMD EPYC).", "r²SCAN single point with band energies (10 atoms, 507 k-points, bands at 198 k-points): 10 s on 16 vCPUs (AMD EPYC).", "Together these used 28 vCPU-minutes."]}}